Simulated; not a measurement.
{"formula": "YScInGa", "space_group": "P4mm", "property": "electric field gradients and quadrupole couplings", "method": {"name": "r²SCAN", "program": "dft", "known_error": "In our tests on 74 crystals, 83 quadrupole couplings of various elements lay typically 10% from the measured ones, and within 25% four times in five, though small ones can be far off."}, "notes": ["The gradients are for atoms at rest. Vzz is the tensor's principal value of largest size. A coupling is the size of eQVzz/h, for the isotope's tabulated quadrupole moment Q (Stone, IAEA, INDC(NDS)-0833, 2021).", "Spin–orbit coupling is left out, which can move the gradients at and beside In. In our tests it moved some heavy elements' by next to nothing, and Bi's in Bi₂Se₃ by over half."], "caution": "Some of these results are doubtful; see the notes after them.", "structure": {"cell": {"a": 3.529, "c": 7.228}, "sites": [["Y", "1a", 0, 0, 0], ["Sc", "1a", 0, 0, 0.4678], ["In", "1b", 0.5, 0.5, 0.7144], ["Ga", "1b", 0.5, 0.5, 0.2548]], "relaxed_in": "r²SCAN", "starting_structure": "a calculated one from the Alexandria database"}, "values": {"sites": {"Y": {"Vzz_1e21_V_per_m2": -0.75, "asymmetry": 0.0}, "Sc": {"Vzz_1e21_V_per_m2": 0.57, "asymmetry": 0.0, "isotope": "45Sc", "quadrupole_coupling_size_MHz": 3.01, "highest_NQR_line_MHz": 0.646}, "In": {"Vzz_1e21_V_per_m2": -0.98, "asymmetry": 0.0, "isotope": "115In", "quadrupole_coupling_size_MHz": 18.2, "highest_NQR_line_MHz": 3.04}, "Ga": {"Vzz_1e21_V_per_m2": -0.07, "asymmetry": 0.0, "Vzz_axis": "along c", "isotope": "69Ga", "quadrupole_coupling_size_MHz": 0.301, "highest_NQR_line_MHz": 0.151}}}, "ground_state": {"method": "r²SCAN", "program": "dft", "energy_above_hull_meV_per_atom": 86, "magnetic_order": "none"}, "notes_on_the_results": {"notes": ["At Ga, a coarser mesh of k-points changes the gradient by 8%.", "By Löwdin's projections, Ga's p orbital along the axis of Vzz holds 0.82 electrons, and the two across it 0.81 each on average. These counts move charge from anions to cations, so they compare only between sites with like neighbours, and to about 0.03 electron. In our tests an imbalance of under 0.2 electron followed the gradient poorly.", "At Y, Sc and In, a coarser mesh of k-points may change the gradient by up to a quarter, or by 0.04 × 10²¹ V/m² where it is small."]}, "run_times": {"this_property": ["r²SCAN single point with electric field gradients (4 atoms, 11,264 k-points): 22 s on 16 vCPUs (AMD EPYC).", "r²SCAN single point with electric field gradients (4 atoms, 4,536 k-points): 33 s on 4 vCPUs (AMD EPYC).", "r²SCAN single point (4 atoms, 2,366 k-points): 34 s on 4 vCPUs (AMD EPYC).", "Together these used 10 vCPU-minutes."]}}